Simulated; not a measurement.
{"formula": "Rh8Pt2Sn", "space_group": "C2/m", "property": "Bader charges", "method": {"name": "r²SCAN, with Bader's analysis of the density", "program": "our DFT code", "known_error": "In our tests on over 100 crystals, our DFT code's and VASP's mean charges of an element differed by 0.01 e in the median, and by about 0.3 e at most, in perchlorates, where our DFT code's match a calculation with all the electrons."}, "notes": ["Sites are numbered by element in the order of the structure's list, and are given only where an element's atoms differ by 0.05 e or more.", "A Bader charge is not an oxidation state: in a salt it's usually smaller, and in an alloy it also counts how the atoms share the space.", "Our own script averages the atoms' charges, and gives any maximum of the density on a bond between two like atoms of a non-metal or metalloid to those atoms.", "Electrons between the atoms, as in an electride, count as an atom's unless the density has a maximum there.", "The values leave out spin–orbit coupling."], "values": {"mean_charges_e": {"Rh": -0.05, "Pt": -0.27, "Sn": 0.92}, "charges_of_unlike_sites_e": {"Rh1": 0.01, "Rh2": -0.01, "Rh3": -0.08, "Rh4": -0.12}, "mean_basin_volumes_Å3": {"Rh": 14.2, "Pt": 15.9, "Sn": 13.7}}, "structure": {"cell": {"a": 13.925, "b": 3.877, "c": 6.117, "beta": 105.19}, "sites": [["Rh", "4i", 0.0905, 0, 0.4561], ["Rh", "4i", 0.183, 0, 0.9128], ["Rh", "4i", 0.362, 0, 0.8154], ["Rh", "4i", 0.4554, 0, 0.279], ["Pt", "4i", 0.2751, 0, 0.3616], ["Sn", "2a", 0, 0, 0]], "relaxed_in": "r²SCAN", "starting_structure": "a calculated one from the Alexandria database"}, "ground_state": {"method": "r²SCAN", "program": "our DFT code", "energy_above_hull_meV_per_atom": 34, "magnetic_order": "none"}, "run_times": {"this_property": ["Our DFT code, r²SCAN single point with Bader charges (11 atoms, 600 k-points): 34 s on 16 vCPUs (Intel Xeon)."]}}